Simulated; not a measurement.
{"material": "amorphous Be₀.₇La₀.₃O₁.₁₅ on 4H-SiC", "family": "amorphous insulators on GaN and silicon carbide", "design": {"channel": "4H-SiC", "host": "Be", "guest": "La", "share": 0.3, "nitrogen": 0}, "what": "one periodic stack of amorphous Be₀.₇La₀.₃O₁.₁₅ and 4H-SiC(0001), with two interfaces", "formula": "Be37La16C120H24O73Si120", "method": "Quenched from the melt with the learned potential PET-MAD, and partly relaxed in r²SCAN with the channel's inner planes held. The barriers use this stack's line-up, HSE06 edges for the channel, and dielectric-dependent PBE0 edges for the vibrating glass. The channel is two mirrored halves, whose backs are capped with hydrogen and face each other across a gap.", "check_against_measurements": {"summary": "Barriers for holes were compared with 18 photoemission values from three groups, mostly of simple oxides on GaN. A change of insulator within one group's values was 0.63 eV off, against 1.03 eV for predicting no change, but among the metal oxides alone it was hardly better than predicting no change. Barriers for electrons failed the same check (1.6 eV off, no better than no change), and oxynitrides, the interface's own dipole and the other properties are unchecked.", "properties": {"barrier for holes": {"bar": "missed, with an error in a change of 0.63 eV, where 0.5 was allowed and predicting no change gives 1.03", "least_change_taken_as_resolved": "0.65 eV"}}, "failed": {"barrier for electrons": "an error in a change of 1.63 eV, against a bar of 0.50 and 1.60 for predicting no change"}}, "known_limit": "Against 12 measured cases on GaN and SiC, ten of this method's conduction edges were within about 0.8 eV, as often high as low. MgO's was about 3 eV too low, and that of an oxide of Al and Ti 1.5 eV too high. So a change in the barrier for electrons between insulators was no better than predicting none.", "caveats": ["By our own rule, a cell is partly crystallised if its cations' strongest Bragg peak is over half a perfect crystal's. Glassy ones have 0.15 to 0.4 of it, and some lie between.", "The hybrid's gaps of these glasses can miss those of real films by about 2 eV either way. Silica's is 9.9 eV against a measured 8.9 (Afanas'ev and Stesmans, 2000), and MgO's barriers on GaN are 2.3 eV for holes and 0.1 for electrons, against a measured 1.2 and 2.8 (Supardan and colleagues, 2019)."], "quench_ps": 13.8, "partly_crystallised": false, "strongest_bragg_peak_of_the_cations": 0.214, "barriers_ev": {"electrons": 1.625, "holes": 1.816}, "r2scan_gap_at_one_k_point_ev": 2.79, "largest_force_left_ev_angstrom": 0.113, "structure_from_learned_potential": {"lattice_angstrom": [[9.228, 5.328, 0.0], [-9.228, 5.328, 0.0], [0.0, 0.0, 45.203]], "sites_fractional": [["Si", 0.0072, 0.5068, 0.6049], ["Si", 0.1715, 0.834, 0.6043], ["Si", 0.0017, 0.9989, 0.6066], ["Si", 0.1613, 0.3289, 0.6075], ["Si", 0.3347, 0.6703, 0.6051], ["Si", 0.3374, 0.1683, 0.6073], ["Si", 0.5009, 0.5024, 0.6055], ["Si", 0.6637, 0.8331, 0.6069], ["Si", 0.5051, 0.0088, 0.6073], ["Si", 0.6709, 0.3393, 0.6058], ["Si", 0.8337, 0.6713, 0.6049], ["Si", 0.8322, 0.1668, 0.6064], ["C", 0.171, 0.6694, 0.5902], ["C", 0.3376, 0.0036, 0.5925], ["C", 0.1691, 0.1669, 0.5932], ["C", 0.3306, 0.4987, 0.5936], ["C", 0.5015, 0.8391, 0.5928], ["C", 0.5017, 0.3356, 0.5924], ["C", 0.6653, 0.6696, 0.5913], ["C", 0.8334, 0.9995, 0.5933], ["C", 0.6696, 0.1711, 0.5923], ["C", 0.8371, 0.504, 0.5925], ["C", 0.0036, 0.8355, 0.5922], ["C", 0.9987, 0.3335, 0.5927], ["Si", 0.1675, 0.6671, 0.5495], ["Si", 0.3345, 0.0009, 0.5506], ["Si", 0.1674, 0.1668, 0.551], ["Si", 0.3323, 0.4992, 0.5509], ["Si", 0.5004, 0.8348, 0.5507], ["Si", 0.5, 0.3335, 0.5506], ["Si", 0.6662, 0.6674, 0.5502], ["Si", 0.8331, 0.9996, 0.5509], ["Si", 0.6671, 0.1673, 0.5505], ["Si", 0.8337, 0.5003, 0.5505], ["Si", 0.0005, 0.834, 0.5504], ["Si", 0.9996, 0.333, 0.5507], ["C", 0.1667, 0.5, 0.5367], ["C", 0.3333, 0.8333, 0.5367], ["C", 0.1667, 1.0, 0.5367], ["C", 0.3333, 0.3333, 0.5367], ["C", 0.5, 0.6667, 0.5367], ["C", 0.5, 0.1667, 0.5367], ["C", 0.6667, 0.5, 0.5367], ["C", 0.8333, 0.8333, 0.5367], ["C", 0.6667, 1.0, 0.5367], ["C", 0.8333, 0.3333, 0.5367], ["C", 0.0, 0.6667, 0.5367], ["C", 0.0, 0.1667, 0.5367], ["Si", 0.1667, 0.5, 0.4948], ["Si", 0.3333, 0.8333, 0.4948], ["Si", 0.1667, 1.0, 0.4948], ["Si", 0.3333, 0.3333, 0.4948], ["Si", 0.5, 0.6667, 0.4948], ["Si", 0.5, 0.1667, 0.4948], ["Si", 0.6667, 0.5, 0.4948], ["Si", 0.8333, 0.8333, 0.4948], ["Si", 0.6667, 1.0, 0.4948], ["Si", 0.8333, 0.3333, 0.4948], ["Si", 0.0, 0.6667, 0.4948], ["Si", 0.0, 0.1667, 0.4948], ["C", 0.1667, 0.6667, 0.4809], ["C", 0.3333, 0.0, 0.4809], ["C", 0.1667, 0.1667, 0.4809], ["C", 0.3333, 0.5, 0.4809], ["C", 0.5, 0.8333, 0.4809], ["C", 0.5, 0.3333, 0.4809], ["C", 0.6667, 0.6667, 0.4809], ["C", 0.8333, 0.0, 0.4809], ["C", 0.6667, 0.1667, 0.4809], ["C", 0.8333, 0.5, 0.4809], ["C", 0.0, 0.8333, 0.4809], ["C", 0.0, 0.3333, 0.4809], ["Si", 0.1667, 0.6667, 0.4391], ["Si", 0.3333, 0.0, 0.4391], ["Si", 0.1667, 0.1667, 0.4391], ["Si", 0.3333, 0.5, 0.4391], ["Si", 0.5, 0.8333, 0.4391], ["Si", 0.5, 0.3333, 0.4391], ["Si", 0.6667, 0.6667, 0.4391], ["Si", 0.8333, 0.0, 0.4391], ["Si", 0.6667, 0.1667, 0.4391], ["Si", 0.8333, 0.5, 0.4391], ["Si", 0.0, 0.8333, 0.4391], ["Si", 0.0, 0.3333, 0.4391], ["C", 1.0, 0.5, 0.4253], ["C", 0.1667, 0.8333, 0.4253], ["C", 0.0, 0.0, 0.4253], ["C", 0.1667, 0.3333, 0.4253], ["C", 0.3333, 0.6667, 0.4253], ["C", 0.3333, 0.1667, 0.4253], ["C", 0.5, 0.5, 0.4253], ["C", 0.6667, 0.8333, 0.4253], ["C", 0.5, 1.0, 0.4253], ["C", 0.6667, 0.3333, 0.4253], ["C", 0.8333, 0.6667, 0.4253], ["C", 0.8333, 0.1667, 0.4253], ["Si", 1.0, 0.5, 0.3834], ["Si", 0.1667, 0.8333, 0.3834], ["Si", 0.0, 0.0, 0.3834], ["Si", 0.1667, 0.3333, 0.3834], ["Si", 0.3333, 0.6667, 0.3834], ["Si", 0.3333, 0.1667, 0.3834], ["Si", 0.5, 0.5, 0.3834], ["Si", 0.6667, 0.8333, 0.3834], ["Si", 0.5, 1.0, 0.3834], ["Si", 0.6667, 0.3333, 0.3834], ["Si", 0.8333, 0.6667, 0.3834], ["Si", 0.8333, 0.1667, 0.3834], ["C", 0.1667, 0.6667, 0.3695], ["C", 0.3333, 0.0, 0.3695], ["C", 0.1667, 0.1667, 0.3695], ["C", 0.3333, 0.5, 0.3695], ["C", 0.5, 0.8333, 0.3695], ["C", 0.5, 0.3333, 0.3695], ["C", 0.6667, 0.6667, 0.3695], ["C", 0.8333, 0.0, 0.3695], ["C", 0.6667, 0.1667, 0.3695], ["C", 0.8333, 0.5, 0.3695], ["C", 0.0, 0.8333, 0.3695], ["C", 0.0, 0.3333, 0.3695], ["H", 0.1667, 0.6667, 0.3458], ["H", 0.3333, 0.0, 0.3458], ["H", 0.1667, 0.1667, 0.3458], ["H", 0.3333, 0.5, 0.3458], ["H", 0.5, 0.8333, 0.3458], ["H", 0.5, 0.3333, 0.3458], ["H", 0.6667, 0.6667, 0.3458], ["H", 0.8333, 0.0, 0.3458], ["H", 0.6667, 0.1667, 0.3458], ["H", 0.8333, 0.5, 0.3458], ["H", 0.0, 0.8333, 0.3458], ["H", 0.0, 0.3333, 0.3458], ["Si", 0.9962, 0.5023, 0.0002], ["Si", 0.1653, 0.8438, 0.9974], ["Si", 0.9919, 0.9972, 0.9997], ["Si", 0.1696, 0.3348, 0.0021], ["Si", 0.3337, 0.6678, 0.9997], ["Si", 0.336, 0.1745, 0.9995], ["Si", 0.5001, 0.5058, 1.0], ["Si", 0.6652, 0.8336, 0.0016], ["Si", 0.4981, 0.9969, 0.9988], ["Si", 0.6672, 0.3337, 0.0006], ["Si", 0.8321, 0.6649, 0.9995], ["Si", 0.8338, 0.1654, 0.0002], ["C", 0.1662, 0.6722, 0.0115], ["C", 0.3341, 0.0048, 0.0125], ["C", 0.1638, 0.1638, 0.0136], ["C", 0.3338, 0.5027, 0.0151], ["C", 0.498, 0.8329, 0.0144], ["C", 0.5015, 0.3383, 0.0135], ["C", 0.6674, 0.6674, 0.0139], ["C", 0.8312, 0.0003, 0.0149], ["C", 0.6655, 0.1653, 0.0133], ["C", 0.8319, 0.5005, 0.0149], ["C", 0.9974, 0.8335, 0.0132], ["C", 0.0004, 0.3356, 0.0133], ["Si", 0.1668, 0.6682, 0.0548], ["Si", 0.3333, 0.0008, 0.055], ["Si", 0.1661, 0.1655, 0.0556], ["Si", 0.3338, 0.5009, 0.0562], ["Si", 0.4995, 0.8333, 0.0558], ["Si", 0.5003, 0.3343, 0.0556], ["Si", 0.6668, 0.6664, 0.0558], ["Si", 0.8331, 0.0001, 0.0562], ["Si", 0.6662, 0.166, 0.0554], ["Si", 0.833, 0.5002, 0.0561], ["Si", 0.9997, 0.8332, 0.0553], ["Si", 0.9998, 0.3338, 0.0556], ["C", 0.1667, 0.5, 0.0695], ["C", 0.3333, 0.8333, 0.0695], ["C", 0.1667, 1.0, 0.0695], ["C", 0.3333, 0.3333, 0.0695], ["C", 0.5, 0.6667, 0.0695], ["C", 0.5, 0.1667, 0.0695], ["C", 0.6667, 0.5, 0.0695], ["C", 0.8333, 0.8333, 0.0695], ["C", 0.6667, 1.0, 0.0695], ["C", 0.8333, 0.3333, 0.0695], ["C", 0.0, 0.6667, 0.0695], ["C", 0.0, 0.1667, 0.0695], ["Si", 0.1667, 0.5, 0.1114], ["Si", 0.3333, 0.8333, 0.1114], ["Si", 0.1667, 1.0, 0.1114], ["Si", 0.3333, 0.3333, 0.1114], ["Si", 0.5, 0.6667, 0.1114], ["Si", 0.5, 0.1667, 0.1114], ["Si", 0.6667, 0.5, 0.1114], ["Si", 0.8333, 0.8333, 0.1114], ["Si", 0.6667, 1.0, 0.1114], ["Si", 0.8333, 0.3333, 0.1114], ["Si", 0.0, 0.6667, 0.1114], ["Si", 0.0, 0.1667, 0.1114], ["C", 0.1667, 0.6667, 0.1254], ["C", 0.3333, 0.0, 0.1254], ["C", 0.1667, 0.1667, 0.1254], ["C", 0.3333, 0.5, 0.1254], ["C", 0.5, 0.8333, 0.1254], ["C", 0.5, 0.3333, 0.1254], ["C", 0.6667, 0.6667, 0.1254], ["C", 0.8333, 0.0, 0.1254], ["C", 0.6667, 0.1667, 0.1254], ["C", 0.8333, 0.5, 0.1254], ["C", 0.0, 0.8333, 0.1254], ["C", 0.0, 0.3333, 0.1254], ["Si", 0.1667, 0.6667, 0.1671], ["Si", 0.3333, 0.0, 0.1671], ["Si", 0.1667, 0.1667, 0.1671], ["Si", 0.3333, 0.5, 0.1671], ["Si", 0.5, 0.8333, 0.1671], ["Si", 0.5, 0.3333, 0.1671], ["Si", 0.6667, 0.6667, 0.1671], ["Si", 0.8333, 0.0, 0.1671], ["Si", 0.6667, 0.1667, 0.1671], ["Si", 0.8333, 0.5, 0.1671], ["Si", 0.0, 0.8333, 0.1671], ["Si", 0.0, 0.3333, 0.1671], ["C", 1.0, 0.5, 0.1809], ["C", 0.1667, 0.8333, 0.1809], ["C", 0.0, 0.0, 0.1809], ["C", 0.1667, 0.3333, 0.1809], ["C", 0.3333, 0.6667, 0.1809], ["C", 0.3333, 0.1667, 0.1809], ["C", 0.5, 0.5, 0.1809], ["C", 0.6667, 0.8333, 0.1809], ["C", 0.5, 1.0, 0.1809], ["C", 0.6667, 0.3333, 0.1809], ["C", 0.8333, 0.6667, 0.1809], ["C", 0.8333, 0.1667, 0.1809], ["Si", 1.0, 0.5, 0.2228], ["Si", 0.1667, 0.8333, 0.2228], ["Si", 0.0, 0.0, 0.2228], ["Si", 0.1667, 0.3333, 0.2228], ["Si", 0.3333, 0.6667, 0.2228], ["Si", 0.3333, 0.1667, 0.2228], ["Si", 0.5, 0.5, 0.2228], ["Si", 0.6667, 0.8333, 0.2228], ["Si", 0.5, 1.0, 0.2228], ["Si", 0.6667, 0.3333, 0.2228], ["Si", 0.8333, 0.6667, 0.2228], ["Si", 0.8333, 0.1667, 0.2228], ["C", 0.1667, 0.6667, 0.2368], ["C", 0.3333, 0.0, 0.2368], ["C", 0.1667, 0.1667, 0.2368], ["C", 0.3333, 0.5, 0.2368], ["C", 0.5, 0.8333, 0.2368], ["C", 0.5, 0.3333, 0.2368], ["C", 0.6667, 0.6667, 0.2368], ["C", 0.8333, 0.0, 0.2368], ["C", 0.6667, 0.1667, 0.2368], ["C", 0.8333, 0.5, 0.2368], ["C", 0.0, 0.8333, 0.2368], ["C", 0.0, 0.3333, 0.2368], ["H", 0.1667, 0.6667, 0.2604], ["H", 0.3333, 0.0, 0.2604], ["H", 0.1667, 0.1667, 0.2604], ["H", 0.3333, 0.5, 0.2604], ["H", 0.5, 0.8333, 0.2604], ["H", 0.5, 0.3333, 0.2604], ["H", 0.6667, 0.6667, 0.2604], ["H", 0.8333, 0.0, 0.2604], ["H", 0.6667, 0.1667, 0.2604], ["H", 0.8333, 0.5, 0.2604], ["H", 0.0, 0.8333, 0.2604], ["H", 0.0, 0.3333, 0.2604], ["O", 0.0526, 0.4756, 0.8037], ["Be", 0.0538, 0.9275, 0.9429], ["La", 0.0137, 0.3971, 0.6816], ["O", 0.7415, 0.7283, 0.7793], ["Be", 0.5096, 0.687, 0.9512], ["O", 0.7575, 0.9924, 0.9182], ["O", 0.6722, 0.0364, 0.6945], ["La", 0.7329, 0.6035, 0.828], ["O", 0.7074, 0.4674, 0.7821], ["O", 0.2353, 0.1785, 0.8089], ["O", 0.8203, 0.5138, 0.9174], ["O", 0.4931, 0.9851, 0.9629], ["O", 0.2981, 0.6568, 0.7377], ["Be", 0.8086, 0.9801, 0.9499], ["Be", 0.1693, 0.2066, 0.9087], ["La", 0.4237, 0.4086, 0.6959], ["Be", 0.4716, 0.0894, 0.7743], ["O", 0.1972, 0.5725, 0.8982], ["Be", 0.8689, 0.0431, 0.8155], ["Be", 0.6881, 0.39, 0.6767], ["O", 0.0653, 0.7432, 0.7947], ["Be", 0.8708, 0.6707, 0.9288], ["O", 0.5274, 0.6512, 0.8266], ["O", 0.3496, 0.6691, 0.9634], ["O", 0.8569, 0.2645, 0.7671], ["O", 0.8386, 0.6162, 0.7364], ["O", 0.0204, 0.9836, 0.8674], ["Be", 0.0111, 0.5951, 0.8095], ["O", 0.6042, 0.8351, 0.7334], ["O", 0.1703, 0.6807, 0.6885], ["Be", 0.1203, 0.2178, 0.7052], ["Be", 0.9773, 0.1011, 0.87], ["Be", 0.7362, 0.427, 0.8897], ["O", 0.83, 0.6404, 0.9633], ["La", 0.3252, 0.4183, 0.8052], ["O", 0.8393, 0.1488, 0.964], ["O", 0.5291, 0.0434, 0.6441], ["O", 0.8343, 0.445, 0.6946], ["O", 0.3354, 0.6789, 0.6418], ["Be", 0.0167, 0.3652, 0.778], ["Be", 0.5094, 0.1907, 0.6568], ["Be", 0.837, 0.6029, 0.7011], ["O", 0.2182, 0.9124, 0.8812], ["O", 0.4424, 0.1482, 0.8577], ["O", 0.6846, 0.3411, 0.9644], ["Be", 0.672, 0.0682, 0.6618], ["La", 0.1623, 0.9606, 0.8309], ["Be", 0.6724, 0.5845, 0.654], ["La", 0.6598, 0.1531, 0.9289], ["O", 0.6616, 0.3349, 0.6422], ["O", 0.6633, 0.8283, 0.9653], ["O", 0.6381, 0.8233, 0.6436], ["La", 0.2, 0.1119, 0.7616], ["O", 0.9269, 0.5698, 0.8392], ["O", 0.1919, 0.3403, 0.9662], ["La", 0.7754, 0.8687, 0.6946], ["Be", 0.0812, 0.9311, 0.8941], ["La", 0.5489, 0.7808, 0.7829], ["O", 0.1464, 0.8058, 0.7364], ["O", 0.1829, 0.822, 0.6401], ["Be", 0.8869, 0.8739, 0.7753], ["O", 0.818, 0.674, 0.6401], ["O", 0.9738, 0.8146, 0.9171], ["O", 0.9647, 0.9099, 0.7454], ["O", 0.5289, 0.9414, 0.8885], ["Be", 0.5169, 0.313, 0.8527], ["O", 0.5148, 0.516, 0.6417], ["Be", 0.8196, 0.4852, 0.9526], ["Be", 0.4547, 0.6782, 0.7234], ["Be", 0.0018, 0.143, 0.6553], ["Be", 0.181, 0.821, 0.7709], ["O", 0.1283, 0.3002, 0.6433], ["O", 0.5209, 0.3728, 0.8217], ["O", 0.9509, 0.9733, 0.8019], ["O", 0.1919, 0.3857, 0.7089], ["O", 0.8266, 0.1542, 0.6435], ["O", 0.5443, 0.2545, 0.6896], ["Be", 0.7536, 0.6044, 0.764], ["Be", 0.344, 0.3635, 0.9513], ["O", 0.4852, 0.5165, 0.9633], ["La", 0.02, 0.4172, 0.8557], ["O", 0.9619, 0.9782, 0.9634], ["O", 0.0447, 0.2201, 0.8947], ["O", 0.4338, 0.5329, 0.7426], ["O", 0.7641, 0.2976, 0.8809], ["Be", 0.186, 0.6833, 0.6546], ["O", 0.8967, 0.1348, 0.8444], ["O", 0.1619, 0.8736, 0.9614], ["O", 0.6788, 0.5444, 0.686], ["O", 0.1629, 0.0671, 0.9205], ["O", 0.5113, 0.7234, 0.9171], ["O", 0.4682, 0.236, 0.7633], ["O", 0.0422, 0.5334, 0.6402], ["O", 0.3128, 0.9636, 0.7819], ["Be", 0.9779, 0.7783, 0.7314], ["O", 0.1543, 0.3629, 0.7654], ["O", 0.6059, 0.1816, 0.8001], ["O", 0.9741, 0.496, 0.9639], ["O", 0.489, 0.6684, 0.6896], ["O", 0.0024, 0.0047, 0.6431], ["O", 0.3478, 0.2108, 0.9635], ["O", 0.5839, 0.0567, 0.7529], ["Be", 0.5692, 0.3155, 0.7939], ["La", 0.3076, 0.8077, 0.9223], ["Be", 0.6099, 0.9826, 0.7258], ["Be", 0.6131, 0.88, 0.9063], ["Be", 0.3642, 0.0563, 0.8848], ["La", 0.6422, 0.0981, 0.848], ["O", 0.6157, 0.4454, 0.8736], ["Be", 0.7119, 0.1339, 0.7814], ["La", 0.4145, 0.5414, 0.8817], ["O", 0.2377, 0.4267, 0.8489], ["La", 0.073, 0.3932, 0.9314], ["La", 0.1717, 0.9448, 0.6813], ["O", 0.9761, 0.1347, 0.6894], ["O", 0.4192, 0.0956, 0.9168], ["O", 0.7173, 0.0098, 0.8015], ["Be", 0.2068, 0.7106, 0.7212], ["Be", 0.4808, 0.7114, 0.6584], ["O", 0.9469, 0.7784, 0.6953], ["Be", 0.2573, 0.4797, 0.7407], ["Be", 0.3142, 0.1181, 0.9353], ["O", 0.3547, 0.1624, 0.6436], ["O", 0.3058, 0.3532, 0.9169], ["La", 0.7058, 0.325, 0.7397], ["O", 0.2247, 0.1599, 0.7092]]}, "structure_after_r2scan": {"lattice_angstrom": [[9.228, 5.328, 0.0], [-9.228, 5.328, 0.0], [0.0, 0.0, 45.203]], "sites_fractional": [["Si", 0.0069, 0.5051, 0.6052], ["Si", 0.1703, 0.8318, 0.6038], ["Si", 0.0024, 0.9972, 0.6062], ["Si", 0.1624, 0.3271, 0.6072], ["Si", 0.334, 0.6685, 0.6047], ["Si", 0.3366, 0.1667, 0.6072], ["Si", 0.5012, 0.5003, 0.6054], ["Si", 0.6631, 0.8316, 0.6065], ["Si", 0.5033, 0.0069, 0.6071], ["Si", 0.6695, 0.3375, 0.606], ["Si", 0.8332, 0.6699, 0.6054], ["Si", 0.8305, 0.1664, 0.607], ["C", 0.17, 0.6673, 0.59], ["C", 0.3361, 0.0019, 0.5923], ["C", 0.1688, 0.1655, 0.5929], ["C", 0.3311, 0.4973, 0.5935], ["C", 0.5009, 0.8377, 0.5926], ["C", 0.501, 0.3338, 0.5922], ["C", 0.6655, 0.6681, 0.5913], ["C", 0.8337, 0.9992, 0.5938], ["C", 0.6683, 0.1698, 0.5922], ["C", 0.8367, 0.5028, 0.5928], ["C", 0.0022, 0.8333, 0.592], ["C", 0.9989, 0.3321, 0.593], ["Si", 0.1673, 0.6666, 0.5495], ["Si", 0.3344, 0.0007, 0.5506], ["Si", 0.1675, 0.1665, 0.5509], ["Si", 0.3324, 0.4988, 0.5509], ["Si", 0.5002, 0.8347, 0.5506], ["Si", 0.4999, 0.3331, 0.5506], ["Si", 0.6663, 0.6671, 0.5502], ["Si", 0.8331, 0.9996, 0.5511], ["Si", 0.6669, 0.1671, 0.5506], ["Si", 0.8337, 0.5001, 0.5507], ["Si", 0.0002, 0.8334, 0.5503], ["Si", 0.9995, 0.3327, 0.5509], ["C", 0.1667, 0.5, 0.5367], ["C", 0.3333, 0.8333, 0.5367], ["C", 0.1667, 1.0, 0.5367], ["C", 0.3333, 0.3333, 0.5367], ["C", 0.5, 0.6667, 0.5367], ["C", 0.5, 0.1667, 0.5367], ["C", 0.6667, 0.5, 0.5367], ["C", 0.8333, 0.8333, 0.5367], ["C", 0.6667, 1.0, 0.5367], ["C", 0.8333, 0.3333, 0.5367], ["C", 0.0, 0.6667, 0.5367], ["C", 0.0, 0.1667, 0.5367], ["Si", 0.1667, 0.5, 0.4948], ["Si", 0.3333, 0.8333, 0.4948], ["Si", 0.1667, 1.0, 0.4948], ["Si", 0.3333, 0.3333, 0.4948], ["Si", 0.5, 0.6667, 0.4948], ["Si", 0.5, 0.1667, 0.4948], ["Si", 0.6667, 0.5, 0.4948], ["Si", 0.8333, 0.8333, 0.4948], ["Si", 0.6667, 1.0, 0.4948], ["Si", 0.8333, 0.3333, 0.4948], ["Si", 0.0, 0.6667, 0.4948], ["Si", 0.0, 0.1667, 0.4948], ["C", 0.1667, 0.6667, 0.4809], ["C", 0.3333, 0.0, 0.4809], ["C", 0.1667, 0.1667, 0.4809], ["C", 0.3333, 0.5, 0.4809], ["C", 0.5, 0.8333, 0.4809], ["C", 0.5, 0.3333, 0.4809], ["C", 0.6667, 0.6667, 0.4809], ["C", 0.8333, 0.0, 0.4809], ["C", 0.6667, 0.1667, 0.4809], ["C", 0.8333, 0.5, 0.4809], ["C", 0.0, 0.8333, 0.4809], ["C", 0.0, 0.3333, 0.4809], ["Si", 0.1667, 0.6667, 0.4391], ["Si", 0.3333, 0.0, 0.4391], ["Si", 0.1667, 0.1667, 0.4391], ["Si", 0.3333, 0.5, 0.4391], ["Si", 0.5, 0.8333, 0.4391], ["Si", 0.5, 0.3333, 0.4391], ["Si", 0.6667, 0.6667, 0.4391], ["Si", 0.8333, 0.0, 0.4391], ["Si", 0.6667, 0.1667, 0.4391], ["Si", 0.8333, 0.5, 0.4391], ["Si", 0.0, 0.8333, 0.4391], ["Si", 0.0, 0.3333, 0.4391], ["C", 1.0, 0.5, 0.4253], ["C", 0.1667, 0.8333, 0.4253], ["C", 0.0, 0.0, 0.4253], ["C", 0.1667, 0.3333, 0.4253], ["C", 0.3333, 0.6667, 0.4253], ["C", 0.3333, 0.1667, 0.4253], ["C", 0.5, 0.5, 0.4253], ["C", 0.6667, 0.8333, 0.4253], ["C", 0.5, 1.0, 0.4253], ["C", 0.6667, 0.3333, 0.4253], ["C", 0.8333, 0.6667, 0.4253], ["C", 0.8333, 0.1667, 0.4253], ["Si", 1.0, 0.5, 0.3834], ["Si", 0.1667, 0.8333, 0.3834], ["Si", 0.0, 0.0, 0.3834], ["Si", 0.1667, 0.3333, 0.3834], ["Si", 0.3333, 0.6667, 0.3834], ["Si", 0.3333, 0.1667, 0.3834], ["Si", 0.5, 0.5, 0.3834], ["Si", 0.6667, 0.8333, 0.3834], ["Si", 0.5, 1.0, 0.3834], ["Si", 0.6667, 0.3333, 0.3834], ["Si", 0.8333, 0.6667, 0.3834], ["Si", 0.8333, 0.1667, 0.3834], ["C", 0.1667, 0.6667, 0.3695], ["C", 0.3333, 0.0, 0.3695], ["C", 0.1667, 0.1667, 0.3695], ["C", 0.3333, 0.5, 0.3695], ["C", 0.5, 0.8333, 0.3695], ["C", 0.5, 0.3333, 0.3695], ["C", 0.6667, 0.6667, 0.3695], ["C", 0.8333, 0.0, 0.3695], ["C", 0.6667, 0.1667, 0.3695], ["C", 0.8333, 0.5, 0.3695], ["C", 0.0, 0.8333, 0.3695], ["C", 0.0, 0.3333, 0.3695], ["H", 0.1667, 0.6667, 0.3458], ["H", 0.3333, 0.0, 0.3458], ["H", 0.1667, 0.1667, 0.3458], ["H", 0.3333, 0.5, 0.3458], ["H", 0.5, 0.8333, 0.3458], ["H", 0.5, 0.3333, 0.3458], ["H", 0.6667, 0.6667, 0.3458], ["H", 0.8333, 0.0, 0.3458], ["H", 0.6667, 0.1667, 0.3458], ["H", 0.8333, 0.5, 0.3458], ["H", 0.0, 0.8333, 0.3458], ["H", 0.0, 0.3333, 0.3458], ["Si", 0.9955, 0.5002, 0.0002], ["Si", 0.1646, 0.8409, 0.9979], ["Si", 0.9911, 0.9947, 0.0], ["Si", 0.17, 0.3326, 0.0025], ["Si", 0.3334, 0.6655, 0.9999], ["Si", 0.3354, 0.1716, 0.9999], ["Si", 0.4993, 0.5027, 0.0003], ["Si", 0.6639, 0.8308, 0.0017], ["Si", 0.497, 0.9943, 0.9992], ["Si", 0.6664, 0.3307, 0.0007], ["Si", 0.8307, 0.6619, 0.9997], ["Si", 0.8326, 0.1628, 0.0002], ["C", 0.1656, 0.6698, 0.0116], ["C", 0.3335, 0.0024, 0.0128], ["C", 0.1632, 0.1614, 0.0139], ["C", 0.3334, 0.5009, 0.0153], ["C", 0.4975, 0.8308, 0.0146], ["C", 0.5012, 0.3359, 0.0137], ["C", 0.6668, 0.6653, 0.014], ["C", 0.8302, 0.9981, 0.015], ["C", 0.6649, 0.163, 0.0134], ["C", 0.8312, 0.4981, 0.015], ["C", 0.9964, 0.831, 0.0134], ["C", 0.0001, 0.3335, 0.0132], ["Si", 0.1666, 0.6677, 0.0548], ["Si", 0.3333, 0.0005, 0.0551], ["Si", 0.1658, 0.1648, 0.0557], ["Si", 0.3338, 0.5007, 0.0562], ["Si", 0.4994, 0.8329, 0.0558], ["Si", 0.5004, 0.3341, 0.0556], ["Si", 0.6667, 0.6659, 0.0557], ["Si", 0.8327, 0.9996, 0.0561], ["Si", 0.6661, 0.1655, 0.0554], ["Si", 0.8329, 0.4998, 0.056], ["Si", 0.9993, 0.8327, 0.0553], ["Si", 0.9997, 0.3334, 0.0555], ["C", 0.1667, 0.5, 0.0695], ["C", 0.3333, 0.8333, 0.0695], ["C", 0.1667, 1.0, 0.0695], ["C", 0.3333, 0.3333, 0.0695], ["C", 0.5, 0.6667, 0.0695], ["C", 0.5, 0.1667, 0.0695], ["C", 0.6667, 0.5, 0.0695], ["C", 0.8333, 0.8333, 0.0695], ["C", 0.6667, 1.0, 0.0695], ["C", 0.8333, 0.3333, 0.0695], ["C", 0.0, 0.6667, 0.0695], ["C", 0.0, 0.1667, 0.0695], ["Si", 0.1667, 0.5, 0.1114], ["Si", 0.3333, 0.8333, 0.1114], ["Si", 0.1667, 1.0, 0.1114], ["Si", 0.3333, 0.3333, 0.1114], ["Si", 0.5, 0.6667, 0.1114], ["Si", 0.5, 0.1667, 0.1114], ["Si", 0.6667, 0.5, 0.1114], ["Si", 0.8333, 0.8333, 0.1114], ["Si", 0.6667, 1.0, 0.1114], ["Si", 0.8333, 0.3333, 0.1114], ["Si", 0.0, 0.6667, 0.1114], ["Si", 0.0, 0.1667, 0.1114], ["C", 0.1667, 0.6667, 0.1254], ["C", 0.3333, 0.0, 0.1254], ["C", 0.1667, 0.1667, 0.1254], ["C", 0.3333, 0.5, 0.1254], ["C", 0.5, 0.8333, 0.1254], ["C", 0.5, 0.3333, 0.1254], ["C", 0.6667, 0.6667, 0.1254], ["C", 0.8333, 0.0, 0.1254], ["C", 0.6667, 0.1667, 0.1254], ["C", 0.8333, 0.5, 0.1254], ["C", 0.0, 0.8333, 0.1254], ["C", 0.0, 0.3333, 0.1254], ["Si", 0.1667, 0.6667, 0.1671], ["Si", 0.3333, 0.0, 0.1671], ["Si", 0.1667, 0.1667, 0.1671], ["Si", 0.3333, 0.5, 0.1671], ["Si", 0.5, 0.8333, 0.1671], ["Si", 0.5, 0.3333, 0.1671], ["Si", 0.6667, 0.6667, 0.1671], ["Si", 0.8333, 0.0, 0.1671], ["Si", 0.6667, 0.1667, 0.1671], ["Si", 0.8333, 0.5, 0.1671], ["Si", 0.0, 0.8333, 0.1671], ["Si", 0.0, 0.3333, 0.1671], ["C", 1.0, 0.5, 0.1809], ["C", 0.1667, 0.8333, 0.1809], ["C", 0.0, 0.0, 0.1809], ["C", 0.1667, 0.3333, 0.1809], ["C", 0.3333, 0.6667, 0.1809], ["C", 0.3333, 0.1667, 0.1809], ["C", 0.5, 0.5, 0.1809], ["C", 0.6667, 0.8333, 0.1809], ["C", 0.5, 1.0, 0.1809], ["C", 0.6667, 0.3333, 0.1809], ["C", 0.8333, 0.6667, 0.1809], ["C", 0.8333, 0.1667, 0.1809], ["Si", 1.0, 0.5, 0.2228], ["Si", 0.1667, 0.8333, 0.2228], ["Si", 0.0, 0.0, 0.2228], ["Si", 0.1667, 0.3333, 0.2228], ["Si", 0.3333, 0.6667, 0.2228], ["Si", 0.3333, 0.1667, 0.2228], ["Si", 0.5, 0.5, 0.2228], ["Si", 0.6667, 0.8333, 0.2228], ["Si", 0.5, 1.0, 0.2228], ["Si", 0.6667, 0.3333, 0.2228], ["Si", 0.8333, 0.6667, 0.2228], ["Si", 0.8333, 0.1667, 0.2228], ["C", 0.1667, 0.6667, 0.2368], ["C", 0.3333, 0.0, 0.2368], ["C", 0.1667, 0.1667, 0.2368], ["C", 0.3333, 0.5, 0.2368], ["C", 0.5, 0.8333, 0.2368], ["C", 0.5, 0.3333, 0.2368], ["C", 0.6667, 0.6667, 0.2368], ["C", 0.8333, 0.0, 0.2368], ["C", 0.6667, 0.1667, 0.2368], ["C", 0.8333, 0.5, 0.2368], ["C", 0.0, 0.8333, 0.2368], ["C", 0.0, 0.3333, 0.2368], ["H", 0.1667, 0.6667, 0.2604], ["H", 0.3333, 0.0, 0.2604], ["H", 0.1667, 0.1667, 0.2604], ["H", 0.3333, 0.5, 0.2604], ["H", 0.5, 0.8333, 0.2604], ["H", 0.5, 0.3333, 0.2604], ["H", 0.6667, 0.6667, 0.2604], ["H", 0.8333, 0.0, 0.2604], ["H", 0.6667, 0.1667, 0.2604], ["H", 0.8333, 0.5, 0.2604], ["H", 0.0, 0.8333, 0.2604], ["H", 0.0, 0.3333, 0.2604], ["O", 0.0197, 0.4466, 0.8081], ["Be", 0.051, 0.9203, 0.9439], ["La", 0.0045, 0.3769, 0.6799], ["O", 0.7259, 0.698, 0.7781], ["Be", 0.5084, 0.6786, 0.9513], ["O", 0.7536, 0.9829, 0.9182], ["O", 0.6724, 0.0324, 0.694], ["La", 0.7223, 0.5919, 0.8282], ["O", 0.7142, 0.4482, 0.7829], ["O", 0.2014, 0.1255, 0.8038], ["O", 0.8124, 0.5063, 0.9175], ["O", 0.4912, 0.981, 0.9633], ["O", 0.31, 0.6611, 0.7363], ["Be", 0.8054, 0.9733, 0.95], ["Be", 0.1654, 0.197, 0.9091], ["La", 0.4173, 0.4004, 0.6941], ["Be", 0.4953, 0.0684, 0.7757], ["O", 0.1908, 0.5613, 0.8983], ["Be", 0.8503, 0.9983, 0.8204], ["Be", 0.6857, 0.3818, 0.6777], ["O", 0.0859, 0.7252, 0.7939], ["Be", 0.8641, 0.6636, 0.9291], ["O", 0.5101, 0.6256, 0.8257], ["O", 0.3486, 0.6644, 0.9636], ["O", 0.8694, 0.2503, 0.766], ["O", 0.8478, 0.6, 0.7378], ["O", 0.0275, 0.9828, 0.87], ["Be", 0.0077, 0.5852, 0.8113], ["O", 0.6122, 0.8246, 0.7316], ["O", 0.1764, 0.6907, 0.6878], ["Be", 0.1181, 0.2085, 0.7082], ["Be", 0.9686, 0.0869, 0.8728], ["Be", 0.7285, 0.4172, 0.8898], ["O", 0.8257, 0.6337, 0.9636], ["La", 0.3066, 0.3732, 0.806], ["O", 0.8373, 0.1452, 0.964], ["O", 0.5235, 0.04, 0.6441], ["O", 0.8348, 0.4352, 0.6945], ["O", 0.334, 0.6762, 0.6414], ["Be", 0.0175, 0.3636, 0.7797], ["Be", 0.5056, 0.188, 0.6567], ["Be", 0.8374, 0.594, 0.7026], ["O", 0.2136, 0.8984, 0.8829], ["O", 0.439, 0.1306, 0.8578], ["O", 0.6838, 0.3349, 0.9646], ["Be", 0.6679, 0.0685, 0.6616], ["La", 0.1337, 0.9172, 0.8328], ["Be", 0.6725, 0.5714, 0.6542], ["La", 0.6552, 0.1454, 0.9292], ["O", 0.6582, 0.335, 0.6424], ["O", 0.6612, 0.8237, 0.9655], ["O", 0.6357, 0.8209, 0.643], ["La", 0.2284, 0.0642, 0.7585], ["O", 0.9382, 0.5939, 0.841], ["O", 0.1949, 0.3365, 0.9668], ["La", 0.7703, 0.8584, 0.6908], ["Be", 0.0824, 0.9249, 0.8959], ["La", 0.5374, 0.7593, 0.7819], ["O", 0.159, 0.8064, 0.7373], ["O", 0.1799, 0.8159, 0.6394], ["Be", 0.8758, 0.842, 0.7804], ["O", 0.8174, 0.6739, 0.6408], ["O", 0.9704, 0.8077, 0.9181], ["O", 0.9729, 0.8917, 0.7533], ["O", 0.5208, 0.9279, 0.8899], ["Be", 0.5124, 0.2943, 0.8526], ["O", 0.5161, 0.5105, 0.6417], ["Be", 0.8162, 0.4794, 0.9527], ["Be", 0.461, 0.6729, 0.7217], ["Be", 0.0364, 0.1404, 0.657], ["Be", 0.2058, 0.7964, 0.7714], ["O", 0.1373, 0.2964, 0.6436], ["O", 0.5141, 0.3461, 0.8208], ["O", 0.904, 0.8908, 0.8133], ["O", 0.1811, 0.3752, 0.7107], ["O", 0.8178, 0.1596, 0.6437], ["O", 0.5414, 0.2464, 0.6899], ["Be", 0.754, 0.5828, 0.7644], ["Be", 0.3453, 0.3578, 0.9514], ["O", 0.4847, 0.5116, 0.9636], ["La", 0.0137, 0.4083, 0.8582], ["O", 0.9594, 0.9735, 0.9638], ["O", 0.0372, 0.2108, 0.8966], ["O", 0.4346, 0.5244, 0.7398], ["O", 0.7587, 0.2888, 0.8808], ["Be", 0.1856, 0.6789, 0.6541], ["O", 0.879, 0.103, 0.8471], ["O", 0.1607, 0.8687, 0.9619], ["O", 0.68, 0.5366, 0.6867], ["O", 0.1612, 0.0597, 0.9219], ["O", 0.5117, 0.7095, 0.917], ["O", 0.4808, 0.2114, 0.7646], ["O", 0.0428, 0.5286, 0.6406], ["O", 0.3478, 0.9276, 0.7824], ["Be", 0.9799, 0.7689, 0.7347], ["O", 0.1693, 0.3979, 0.7685], ["O", 0.6238, 0.1681, 0.801], ["O", 0.9728, 0.4933, 0.9637], ["O", 0.488, 0.6618, 0.688], ["O", 0.0109, 0.9985, 0.6429], ["O", 0.3489, 0.2067, 0.9639], ["O", 0.6037, 0.0475, 0.753], ["Be", 0.5786, 0.2965, 0.7947], ["La", 0.3022, 0.7986, 0.9231], ["Be", 0.6196, 0.9724, 0.7254], ["Be", 0.6086, 0.868, 0.9069], ["Be", 0.3611, 0.0429, 0.885], ["La", 0.6371, 0.0784, 0.8483], ["O", 0.6055, 0.4298, 0.8732], ["Be", 0.7297, 0.1179, 0.7813], ["La", 0.4079, 0.5279, 0.8811], ["O", 0.2246, 0.3977, 0.8495], ["La", 0.0712, 0.3833, 0.9332], ["La", 0.1683, 0.9295, 0.6806], ["O", 0.9823, 0.1251, 0.689], ["O", 0.4157, 0.0881, 0.9169], ["O", 0.7219, 0.9858, 0.8006], ["Be", 0.2175, 0.7132, 0.7201], ["Be", 0.479, 0.7093, 0.6574], ["O", 0.9436, 0.775, 0.6985], ["Be", 0.2615, 0.4819, 0.7407], ["Be", 0.313, 0.1118, 0.9359], ["O", 0.3524, 0.162, 0.6436], ["O", 0.3031, 0.3432, 0.9172], ["La", 0.7146, 0.3102, 0.7404], ["O", 0.2247, 0.152, 0.7102]]}, "definitions": "The barrier for holes is the channel's valence edge less the insulator's, and that for electrons is the insulator's conduction edge less the channel's. By our own rule, the glass's valence edge passes over one filled level for every 20 anions, which in oxides usually puts it 0.2 to 0.7 eV under the highest, and with nitrogen can put it further. Its conduction edge passes over up to as many empty levels that are spread over fewer than ten atoms.", "run_times": ["r²SCAN and HSE06 on the channel's crystal (8 atoms): 8 s on 16 vCPUs (Intel Xeon).", "melt, quench and vibrations of the glass with PET-MAD, 6 runs (129 atoms): 2,774 to 3,009 s each on 4 vCPUs (AMD EPYC).", "r²SCAN relaxation of the glass in the DFT code, 6 runs (129 atoms): 213 to 464 s each on 16 vCPUs (AMD EPYC, Intel Xeon).", "levels of the glass in the DFT code, once with HSE06 and twice with dielectric-dependent PBE0, 6 runs (129 atoms): 229 to 921 s each on 16 vCPUs (AMD EPYC, Intel Xeon).", "melt and quench of the insulator on the channel with PET-MAD, 10 runs (294 atoms): 1,230 to 1,752 s each on 16 vCPUs (AMD EPYC, Intel Xeon).", "r²SCAN relaxation of the stack in the DFT code, 10 runs (390 atoms): 127 to 499 s each on 16 vCPUs (AMD EPYC, Intel Xeon)."]}